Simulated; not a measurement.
{"formula": "BaIr6In12", "space_group": "R-3m", "property": "optical response and colour of a metal", "method": {"name": "r²SCAN", "program": "dft", "known_error": "In our tests on 21 metals, its reflectance near 633 nm missed the measured one by 4 percentage points in the median, but by 19 to 28 in copper, TiN and AuAl₂, and in an earlier test by 38 in VN."}, "notes": ["The spectrum is that of independent particles, without local fields or spin–orbit coupling. The free electrons' damping isn't calculated, but taken as 0.1 eV. The transitions between bands are smeared by 0.1 eV, and their lifetimes, which would smooth peaks and dips, are left out.", "A reflectance is a flat surface's at normal incidence, and the colour is that of its mirror reflection in daylight. They and ε are means over polarisations. The film is free-standing and has that mean ε, and the sunlight is AM1.5G. The sphere is far smaller than the wavelength, and a value for a range is a mean over photon energy.", "The lowest plasmon is taken as the first energy at which ε₁ rises through zero with an ε₂ under 2, or under 5 if that zero is sharp. The strongest peak of energy loss can lie far higher. Over 8 eV ε₁ often grazes zero, so the plasmon can be many eV wide, and another zero could have counted. Its energy hasn't been tested against measurement."], "structure": {"cell": {"a": 12.472, "c": 9.297}, "sites": [["Ba", "3a", 0, 0, 0], ["Ir", "18h", 0.1389, 0.8611, 0.5969], ["In", "18g", 0.3782, 0, 0.5], ["In", "18h", 0.0895, 0.9105, 0.3311]], "relaxed_in": "r²SCAN", "starting_structure": "a calculated one from the Alexandria database"}, "values": {"unscreened_plasma_energy_of_free_electrons_eV": 3.29, "least_unscreened_plasma_energy_over_polarisations_eV": 3.05, "polarisation_of_plasmon_and_onset": "across c", "lowest_plasmon_eV": 12.79, "interband_onset_eV": null, "reflectance_percent": {"450 nm": 46, "550 nm": 51, "633 nm": 53, "650 nm": 53}, "permittivity_at_633_nm": {"ε1": -0.32, "ε2": 18}, "interband_ε2": {"0.5 eV": 86, "0.75 eV": 41, "1 eV": 25, "1.25 eV": 19, "1.5 eV": 21, "2 eV": 18, "3 eV": 11, "5 eV": 8.0}, "plasmonic_quality_−ε1/ε2_at_633_nm": 0.02, "colour_CIELAB": {"L*": 77, "a*": -1, "b*": 5, "C*": 5}, "sunlight_absorbed_by_an_opaque_piece_percent": 44, "daylight_through_a_10_nm_film_percent": 27, "width_of_hyperbolic_range_eV": 0.0, "absorption_of_a_small_sphere_in_water_um2_per_um3": {"400 to 700 nm": 18, "700 to 1350 nm": 6.7}, "mean_interband_ε2_from_800_to_2500_nm": 33}, "ground_state": {"method": "r²SCAN", "program": "dft", "energy_above_hull_meV_per_atom": 35, "magnetic_order": "none"}, "notes_on_the_results": {"notes": ["The free electrons' plasma energy is 3.29 eV (3.4 across c and 3.0 along c). The plasmon is given for light polarised across c, where the crystal conducts best. That polarisation's ε₁ first rises through zero at 1.29 eV, but with an ε₂ of 19 that is too damped to count as a plasmon. The lowest zero that is sharp, or has little loss, is the plasmon at 12.79 eV.", "For light polarised across c, the ε₂ of the transitions between bands is already over 1 at 0.3 eV, the lowest energy that is looked at, so no onset is given. A clear window, in which it stays under 1 just above the plasmon, is looked for only where the plasmon lies under 5 eV.", "At 633 nm, by axis, ε is 0.45 + 20i across c and −1.9 + 15i along c.", "The absorption of a small sphere of it in water has no strong, clear peak between 0.5 and 5 eV, but rises to 65 μm² per μm³ by 5 eV. The sphere's plasmon needs ε₁ near −3.5 and a small ε₂.", "From 2.35 eV to 3.35 eV, ε₁ is negative for one polarisation and positive for another, and that is the widest of several such stretches. But to count as hyperbolic it has to be larger in size than ε₂ in both, and no such range is 0.05 eV wide. Within that stretch it comes nearest at 2.76 eV, where ε is −1.3 + 13i across c and 1.2 + 11i along c."]}, "run_times": {"this_property": ["r²SCAN single point with independent-particle optics (19 atoms, 175 k-points, 289 bands, k·p interpolation between the k-points): 91 s on 16 vCPUs (Intel Xeon)."]}}